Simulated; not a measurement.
{"formula": "Sc4Cu3Au2", "space_group": "C2/m", "property": "Mössbauer parameters", "of": {"nucleus": "197Au"}, "method": {"name": "r²SCAN", "program": "dft", "known_error": "Those of linear gold(I) were 11 to 38% too small, and those of square-planar gold(III) up to 1.9 mm/s off, most of all where the measured one is near zero."}, "notes": ["Spin–orbit coupling is left out, which can move the gradients at and beside Au. In our tests it moved some heavy elements' by next to nothing, and Bi's in Bi₂Se₃ by over half.", "The line was fitted to shifts from −1.47 to +2.45 mm/s, so one outside that range may be further off."], "values": {"sites": {"Au": {"isomer_shift_mm_per_s": null, "quadrupole_splitting_mm_per_s": 1.0, "Vzz_1e21_V_per_m2": 9.27, "asymmetry": 0.33, "Vzz_axis": "at 48° to its shortest bond (to Cu)"}}}, "structure": {"cell": {"a": 8.879, "b": 4.484, "c": 8.081, "beta": 101.73}, "sites": [["Sc", "4i", 0.0694, 0, 0.3433], ["Sc", "4i", 0.3555, 0, 0.1043], ["Cu", "2a", 0, 0, 0], ["Cu", "4i", 0.3681, 0, 0.4429], ["Au", "4i", 0.259, 0, 0.7393]], "relaxed_in": "r²SCAN", "starting_structure": "a calculated one from the Alexandria database"}, "ground_state": {"method": "r²SCAN", "program": "dft", "energy_above_hull_meV_per_atom": 86, "magnetic_order": "none"}, "notes_on_the_results": {"notes": ["The parameters are for atoms at rest. Velocities are for the γ ray of 77.3 keV. The splitting has the sign of eQVzz, for the ground level's tabulated quadrupole moment Q of +547 mb (Stone, IAEA, INDC(NDS)-0833, 2021).", "At Au the isomer shift comes out as +5.19 mm/s.", "By Löwdin's projections in the DFT code, Au's d orbitals hold 9.58 electrons, and dxy + dx²−y² − (dxz + dyz)/2 − dz² is 0.00, with z along the axis of Vzz. These counts move charge from anions to cations, so they compare only between sites with like neighbours, and to about 0.03 electron. A positive imbalance makes Vzz more positive, but uneven p orbitals, which aren't counted, often outweigh it.", "The isomer shift is against a source in Pt, from the density at the nucleus by a straight line that is fitted to the measured shifts of 12 sites. It misses those by nearly a fifth of their range, so the shift isn't given as a value."]}, "run_times": {"this_property": ["r²SCAN single point with electric field gradients (9 atoms, 2,916 k-points): 66 s on 16 vCPUs (Intel Xeon).", "r²SCAN single point with electric field gradients on a coarser k-mesh as a check (9 atoms, 1,176 k-points): 3.2 min on 4 vCPUs (Intel Xeon).", "r²SCAN single point (9 atoms, 576 k-points): 20 s on 16 vCPUs (Intel Xeon).", "Together these used 36 vCPU-minutes."]}}